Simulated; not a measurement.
{"what": "The passage of one Sr atom through monolayer 1T-HfS₂ with no defect.", "series": ["Metals through monolayer 1T-HfS₂ with no defect (the metal changes)", "Sr through openings in monolayer 1T-HfS₂ (the opening changes)", "Sr through sheets with no defect (the sheet changes)"], "method": "Plane-wave PAW DFT in our DFT code, with a smooth cutoff about 330 eV, Gaussian smearing of 0.01 eV, a dipole correction and a search for lower electronic states at each minimum and top. Structures, and every value that names no other method, are from r²SCAN+rVV10 on Γ alone, at its own lattice constant. The values of HSE06+rVV10, rev-vdW-DF2, RPBE are single points at those structures, and not their own minima or saddles. HSE06's rVV10 has our DFT code's own fitted damping. RPBE has no dispersion. Each value under energies includes the change that r²SCAN+rVV10 gave on a Γ-centred 3×3 k-mesh. The periodic cell is neutral, with one guest, and the sheet free-standing, with no substrate, metal film or field. Energies are static, with no zero-point or thermal terms, and with collinear spin and no spin–orbit coupling.", "search": "The learned potential PET-MAD-S 1.6 proposed the structures: it dropped the atom on up to ten spots of each face (or of one, where they're alike) and put it at 16 random places in the sheet, all within 2.4 Å of the cell's middle, and relaxed 4 ways through, of which 1 had its minima relaxed in DFT. The minima and tops given here were then relaxed in r²SCAN+rVV10, with every atom free and the cell fixed, the tops by a climbing elastic band. The atom was also dropped on any of the usual sites that those lacked in r²SCAN+rVV10 itself. The path is the lowest over all those hops, which may be joined through copies by symmetry. Hops that looked far lower than the highest weren't climbed. No path was tried on which the atom stays behind in place of one of the sheet's, so a lower route may exist.", "lab_check": "The barriers are unchecked, as we found no measured one for a metal's passage through a known opening. Against related measurements, mostly on supported sheets or bulk crystals, r²SCAN+rVV10 missed two of our marks. Taking a top under the free atom's energy plus 0.3 eV as passable, it gave 4 of 5 reported outcomes (3 of them inferred with DFT's help), but not the only one that was blocked, Au at bilayer silica. For K on graphene it gave a binding 46% (0.46 eV) stronger, and a height just over 7% lower, than those on graphite, against marks of 25% and 7%. It met our marks on 6 bond lengths in graphene's holes (1.2% off on average; 4 are EXAFS fits of N-doped carbon powders) and on adatoms' sites and magnetism (5 of 6 right, but not Co's site).", "known_errors": "The search can miss a lower path or minimum. A second one, with other random starts and twice the effort, moved 5 of 58 random cases' barriers by over 0.1 eV: one down by 0.4 eV (53%), and four up by 8 to 14%. Another learned potential led DFT to a barrier over 0.1 eV lower in 2 of 27 (by 4 to 5%), and to such a deeper minimum in 1 of 28 (by 7% of its binding). Cells about twice as large moved 10 barriers by 0.05 eV on average (1.5% of their mean, but 45% of the smallest), and their binding energies by up to 7%, though the cases that depend most on the k-mesh weren't among them. In 4 cases VASP, on the same structures, differed by up to 0.02 eV in the barrier (at most 8%) and up to 0.13 eV in the binding energy (29% of that one).", "definitions": "A minimum counts if the guest has pulled none of the sheet's atoms from its place, or else only where no other was found. A landing is the lowest such one that an atom dropped from that side relaxed into, which can lie within the sheet, or at which the proposed paths stopped at over 1.9 Å from the middle on that side, if the way from there has the same top. A barrier is the path's top over that landing, so it leaves out the energy to get away again afterwards. The binding energy is the free atom's and the empty sheet's, less that of the deepest minimum that counts, which needn't lie on the path. A height is over the sheet's middle plane, as that lies about the atom. The solid metal is fcc Sr.", "doubts": ["Some of these results are doubtful; see the notes after them."], "empty_sheet": {"cell": "Hf16S32", "unstrained_lattice_constant_A": 3.633, "faces_are_alike": true, "widest_straight_channel_radius_to_the_nuclei_A": 1.21, "cell_moment_muB": {"r²SCAN+rVV10": 0.0, "HSE06+rVV10": 0.0, "rev-vdW-DF2": 0.0, "RPBE": 0.0}, "highest_filled_and_lowest_empty_level_from_the_upper_vacuum_eV": {"r²SCAN+rVV10": [-6.69, -5.09], "HSE06+rVV10": [-7.04, -4.94]}}, "free_atom_moment_muB": {"r²SCAN+rVV10": 0.0, "HSE06+rVV10": 0.0, "rev-vdW-DF2": 0.0, "RPBE": 0.0}, "outcome": "In r²SCAN+rVV10 the cell's moment is 2 μB at the upper landing and 0 at the top, so the barrier assumes that the spin changes freely on the way.", "energies": {"barrier_from_above_eV": {"r²SCAN+rVV10": 6.22, "HSE06+rVV10": 6.19, "rev-vdW-DF2": 5.64, "RPBE": 5.53}, "binding_energy_eV": {"r²SCAN+rVV10": 3.67, "HSE06+rVV10": 3.33, "rev-vdW-DF2": 3.39, "RPBE": 2.9}, "top_over_the_free_atom_eV": {"r²SCAN+rVV10": 2.55, "HSE06+rVV10": 2.87, "rev-vdW-DF2": 2.25, "RPBE": 2.63}, "deepest_minimum_over_the_solid_metal_eV": {"r²SCAN+rVV10": -1.7}, "top_over_the_solid_metal_eV": {"r²SCAN+rVV10": 4.53}}, "agreement": {"barrier_from_above": "The 4 functionals span 0.69 eV (11% of r²SCAN+rVV10's value), and agree on the sign.", "binding_energy": "The 4 functionals span 0.77 eV (21% of r²SCAN+rVV10's value), and agree on the sign.", "top_over_the_free_atom": "The 4 functionals span 0.62 eV (24% of r²SCAN+rVV10's value), and agree on the sign."}, "rates": {"about": "log₁₀ of the passages a second of an atom at the upper landing, by Arrhenius's law with an assumed, and not calculated, attempt frequency of 10¹³ per second. It leaves out getting away on the far side, and the atom's leaving by easier ways.", "at_100_C": {"r²SCAN+rVV10": -71.0, "HSE06+rVV10": -70.6, "rev-vdW-DF2": -63.2, "RPBE": -61.7, "spread_in_decades": 9.3}, "at_400_C": {"r²SCAN+rVV10": -33.6, "HSE06+rVV10": -33.3, "rev-vdW-DF2": -29.2, "RPBE": -28.4, "spread_in_decades": 5.2}}, "landing_from_above": {"height_A": 3.23, "nearest_neighbours_A": {"S": [2.75, 2.75, 2.75]}, "guest_hirshfeld_moment_muB": 0.03, "guest_bader_charge_e": 1.57, "largest_move_of_a_sheet_atom_A": 0.13, "cell_moment_muB": {"r²SCAN+rVV10": 2.0, "HSE06+rVV10": 2.0, "rev-vdW-DF2": 2.0, "RPBE": 2.0}, "about_the_moments": "On the finer k-mesh r²SCAN+rVV10 gives the cell 0.0 μB, so these moments, and the splitting of any levels, come partly from the coarser one.", "highest_filled_and_lowest_empty_level_from_the_upper_vacuum_eV": {"r²SCAN+rVV10": [-3.69, -3.59], "HSE06+rVV10": [-3.72, -3.45]}}, "top_of_the_path": {"height_A": -0.07, "nearest_neighbours_A": {"S": [2.76, 2.84, 2.88, 2.96, 3.07, 3.12], "Hf": [2.88, 2.95, 3.5, 3.52]}, "guest_hirshfeld_moment_muB": 0.0, "guest_bader_charge_e": 1.34, "sheet_bonds_opened": ["Hf–S from 2.54 to 4.11 Å", "Hf–S from 2.54 to 5.25 Å", "Hf–S from 2.54 to 5.20 Å"], "largest_move_of_a_sheet_atom_A": 1.8, "cell_moment_muB": {"r²SCAN+rVV10": 0.0, "HSE06+rVV10": 0.0, "rev-vdW-DF2": 0.0, "RPBE": 0.0}, "highest_filled_and_lowest_empty_level_from_the_upper_vacuum_eV": {"r²SCAN+rVV10": [-5.08, -4.91], "HSE06+rVV10": [-5.13, -4.76]}, "energy_of_bending_the_sheet_alone_eV": 5.64}, "path": {"about": "From above to below, in r²SCAN+rVV10, without the finer mesh. Energies count from the landing from above, and the images' include the smearing's entropy.", "steps": [{"minimum_eV": 0.0, "height_A": 3.23, "nearest_neighbours_A": {"S": [2.75, 2.75, 2.75]}}, {"hop": "not climbed, as it looked far lower than the highest"}, {"minimum_eV": 0.18, "height_A": 3.42, "nearest_neighbours_A": {"S": [2.78, 2.78, 2.78], "Hf": [3.54]}}, {"hop": "climbed", "top_eV": 5.79, "images_height_A": [3.42, 3.49, 3.22, 1.59, -0.07, -2.47, -3.38, -3.41, -3.23], "images_eV": [0.18, 1.23, 3.16, 5.23, 5.79, 4.21, 1.74, 0.19, 0.0], "images_cell_moment_muB": [2.0, 2.0, 2.0, 2.0, 0.0, 2.0, 2.0, 2.0, 2.0]}, {"minimum_eV": 0.0, "height_A": -3.23, "nearest_neighbours_A": {"S": [2.75, 2.75, 2.75]}}]}, "structures": {"about": "Cartesian positions in Å, from r²SCAN+rVV10, of the guest and of 24 of the sheet's atoms about its way.", "cell": [[14.533, 0.0, 0.0], [-7.267, 12.586, 0.0], [0.0, 0.0, 17.0]], "empty": ["Hf -0.91 1.57 0.00", "S 0.91 0.52 1.44", "S -0.91 -0.52 -1.44", "S -0.91 3.67 1.44", "S -2.72 2.62 -1.44", "Hf 2.73 -4.72 0.00", "Hf 0.91 -1.57 0.00", "S 2.73 -2.62 1.44", "S 0.91 -3.67 -1.44", "Hf 2.72 1.57 0.00", "S 4.54 0.53 1.44", "S 2.73 -0.52 -1.44", "Hf 0.91 4.72 0.00", "S 2.72 3.67 1.44", "S 0.91 2.62 -1.44", "Hf 4.54 -1.57 0.00", "S 4.54 -3.67 -1.44", "S 4.54 2.62 -1.44", "S -2.73 0.53 1.44", "S -4.54 -0.52 -1.44", "Hf -0.91 -4.72 0.00", "Hf -2.72 -1.57 0.00", "S -0.91 -2.62 1.44", "S -2.72 -3.67 -1.44"], "landing_from_above": ["Sr -0.91 -0.52 3.19", "Hf -0.91 1.63 -0.12", "S 0.92 0.53 1.43", "S -0.91 -0.52 -1.46", "S -0.91 3.63 1.43", "S -2.75 2.63 -1.47", "Hf 2.73 -4.73 0.02", "Hf 0.96 -1.60 -0.12", "S 2.69 -2.60 1.43", "S 0.91 -3.70 -1.47", "Hf 2.79 1.61 -0.04", "S 4.52 0.53 1.47", "S 2.75 -0.51 -1.47", "Hf 0.92 4.73 0.02", "S 2.72 3.65 1.47", "S 0.93 2.63 -1.47", "Hf 4.55 -1.57 0.01", "S 4.54 -3.67 -1.42", "S 4.57 2.64 -1.44", "S -2.73 0.53 1.43", "S -4.56 -0.51 -1.47", "Hf -0.91 -4.80 -0.04", "Hf -2.77 -1.60 -0.12", "S -0.91 -2.63 1.43", "S -2.72 -3.70 -1.47"], "top_of_the_path": ["Sr 1.65 0.07 -0.28", "Hf -0.93 2.01 1.12", "S 0.90 0.98 2.43", "S -0.85 -0.61 -2.03", "S -1.07 4.17 2.15", "S -2.40 2.59 -0.90", "Hf 2.74 -4.92 -0.39", "Hf 0.87 -2.36 -1.62", "S 2.49 -2.59 0.44", "S 0.83 -4.62 -2.23", "Hf 2.76 2.23 1.39", "S 4.32 0.21 1.23", "S 2.84 -1.19 -2.54", "Hf 0.92 5.04 0.61", "S 2.88 4.41 2.30", "S 0.95 2.73 -0.37", "Hf 4.57 -1.79 -0.76", "S 4.68 -4.04 -1.82", "S 4.11 2.66 -0.81", "S -2.68 0.26 1.46", "S -4.53 -0.35 -1.57", "Hf -0.92 -4.88 -0.26", "Hf -2.53 -1.55 -0.45", "S -0.52 -2.54 0.63", "S -2.78 -3.77 -1.68"]}, "notes_on_the_results": {"doubts": ["The finer k-mesh moved r²SCAN+rVV10's barrier from 5.79 to 6.22 eV, so it probably depends on the cell's size too. On that mesh the guest leaves a band partly filled, which at this coverage costs an energy that a lone atom wouldn't pay."]}, "run_times": ["relaxation with r²SCAN+rVV10 in our DFT code (3 atoms): 8 s on 8 vCPUs (AMD EPYC).", "starting structures, relaxed by the learned potential PET-MAD-S 1.6 (48 atoms): 26 s on 4 vCPUs (AMD EPYC).", "r²SCAN+rVV10 relaxations in our DFT code, with searches for lower electronic states, 6 runs (48 to 49 atoms): 36 to 817 s each on 16 vCPUs (AMD EPYC, AMD EPYC 9755, Intel Xeon).", "a search for resting places and paths, by the learned potential PET-MAD-S 1.6 (49 atoms): 451 s on 8 vCPUs (AMD EPYC).", "r²SCAN+rVV10 climbing elastic band in our DFT code, with a search for lower electronic states at its top (49 atoms): 640 s on 16 vCPUs (AMD EPYC).", "single points in our DFT code, with searches for lower electronic states, by r²SCAN+rVV10, rev-vdW-DF2, RPBE, 4 runs (1 to 49 atoms): 48 to 705 s each on 16 vCPUs (AMD EPYC, Intel Xeon).", "HSE06+rVV10 single point in our DFT code, started from r²SCAN+rVV10's, with searches for lower electronic states, 2 runs (49 atoms): 38 to 45 s each on one H100.", "single points in our DFT code, with searches for lower electronic states, by r²SCAN+rVV10 (48 atoms): 28 s on 16 vCPUs (AMD EPYC).", "HSE06+rVV10 single point in our DFT code, started from r²SCAN+rVV10's, with searches for lower electronic states, 2 runs (1 to 48 atoms): 14 to 24 s each on one H200.", "r²SCAN+rVV10 relaxation of the solid metal in our DFT code (1 atoms): 120 s on 8 vCPUs (AMD EPYC)."]}